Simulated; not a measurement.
{"formula": "Ca2MgAu9Zn2", "space_group": "C222", "property": "orbital make-up of the electronic states", "method": {"name": "r²SCAN, with Löwdin's projections of the states", "program": "our DFT code", "known_error": "In our tests on 61 crystals, our DFT code and VASP agreed within 0.05 eV on a centre and 1 point on a share nine times in ten, but another choice of orbitals often changes a share by 10 to 60% of itself, and typically moves a centre by 0.1 eV, or by 0.3 for an early metal's d and 0.7 for a metal's p."}, "notes": ["Our DFT code projects the states on free atoms' orbitals, made orthogonal by Löwdin's method, and our own script averages over energy, so counts and shares are approximate.", "A shell's centre is the mean energy of the middle 80% of its filled states, over all its element's atoms, and its marks are the means around their 10% and 90% points. Its count includes its share of the bonds, so a formally empty shell has one too.", "In our tests against measurement (in arXiv:1505.05245 and arXiv:2007.11150), r²SCAN put the d states of Zn and Cd 1.6 to 3.2 eV too high.", "Energies are from the Fermi level, and states are counted down to −12 eV, or −17 for Zn 3d. A shell may have gaps between its marks, so its centre is a mean and needn't be a level. Weight in a distant band can pull a mark far out, and the centre too.", "Densities of states are of both spins, and are converged to about 5%, except beside narrow peaks and in dips. Those at the Fermi level are averaged over about 0.1 eV, so beside a steep edge they take in its tail.", "The empty d shell of Ca is projected on for the shares, and not for the counts.", "The d shell of Ca is wide enough to take in part of the neighbours' states, so its weight at the Fermi level can be too high.", "These states are calculated without spin–orbit coupling, which would split Au 5d."], "caution": "Some of these results are doubtful; see the notes after them.", "structure": {"cell": {"a": 5.348, "b": 9.933, "c": 9.945}, "sites": [["Ca", "4k", 0.25, 0.25, 0.2551], ["Mg", "2a", 0, 0, 0], ["Au", "2c", 0.5, 0, 0.5], ["Au", "4k", 0.25, 0.25, 0.5562], ["Au", "4k", 0.25, 0.25, 0.9545], ["Au", "8l", 0.2485, 0.0502, 0.7564], ["Zn", "2b", 0, 0.5, 0], ["Zn", "2d", 0, 0, 0.5]], "relaxed_in": "r²SCAN", "starting_structure": "a calculated one, made by putting other elements into a structure from the Materials Project or the Crystallography Open Database and relaxing it with the learned potential PET-OMat"}, "values": {"filled_shells": {"Au 5d": {"electrons_per_atom": 9.8, "centre_eV": -4.64, "lower_mark_eV": -6.1, "upper_mark_eV": -3.0}, "Zn 3d": {"electrons_per_atom": 10.0, "centre_eV": -7.59, "lower_mark_eV": -7.8, "upper_mark_eV": -6.8}}, "states_at_the_fermi_level_per_eV_per_atom": 0.24, "mean_states_per_eV_per_atom_in_ranges_from_the_fermi_level": {"−1.5 to 0 eV": 0.28, "−0.3 to 0 eV": 0.26, "0 to 0.3 eV": 0.25, "0 to 1.5 eV": 0.33}, "shares_at_the_fermi_level_percent": {"Ca 3d": 17, "Au 5d": 12, "the rest": 71}, "states_at_the_fermi_level_per_eV_per_atom_of_its_element": {"Ca 3d": 0.28, "Au 5d": 0.047, "Zn 3d": 0.005}}, "ground_state": {"method": "r²SCAN", "program": "our DFT code", "energy_above_hull_meV_per_atom": 5, "magnetic_order": "none"}, "notes_on_the_results": {"notes": ["Within 1.5 eV of the Fermi level the density of states, per eV and atom and averaged over about 0.1 eV, is highest (0.38) at +0.55 eV. Within 1.5 eV of the Fermi level it is lowest (0.24) at −0.35 eV.", "The rest of the states lies in shells that aren't named, such as most elements' outer s, or in no orbital, as between the atoms. At the Fermi level it is so large that the named shells are a poor description. Most metals' empty p shells aren't projected on, so their neighbours' counts and shares take in part of that weight."]}, "run_times": {"this_property": ["Our DFT code, r²SCAN single point with density of states, 2 runs (14 atoms, 256 k-points, 1,372-point k-mesh for the density of states): 2.3 min each on 16 vCPUs (Intel Xeon).", "Of these, the runs added for the analysis of the shells (methods run: r²SCAN) used 36 vCPU-minutes.", "Of these, the runs added for the analysis of the Fermi level (methods run: r²SCAN) used 37 vCPU-minutes.", "A calculation may also rest on runs that weren't added for it."]}}